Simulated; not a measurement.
{"formula": "KCa4(BO3)3", "space_group": "Ama2", "property": "point defect", "of": {"defect": "B vacancy", "site": ["B", "4a", 0, 0, 0.8963]}, "method": {"name": "r²SCAN supercell at one k-point, searched from several starting structures in PBEsol, corrected for its size, and set against HSE06's band edges", "program": "VASP 6.6.1, with our DFT code for the band edges and the permittivity, and pydefect 0.10.1 for the correction"}, "notes": ["Only the nearest neighbours are listed, so longer bonds may be left out.", "The remaining notes are on the crystal's structure and ground state.", "The gap in r²SCAN is typically 20 to 30% too narrow, by our tests."], "caution": "Some of these results are doubtful; see the notes after them.", "values": {"stable_charges": null, "transition_levels": null, "formation_energy_with_fermi_level_at_valence_band_top_eV": null, "formation_energy_with_fermi_level_in_mid_gap_eV": null}, "structure": {"cell": {"a": 10.602, "b": 11.477, "c": 6.508}, "sites": [["K", "4b", 0.25, 0.0812, 0.0005], ["Ca", "4a", 0, 0, 0.469], ["Ca", "4b", 0.25, 0.3468, 0.2413], ["Ca", "8c", 0.0288, 0.2866, 0.6102], ["B", "4a", 0, 0, 0.8963], ["B", "4b", 0.25, 0.1211, 0.4438], ["B", "4b", 0.25, 0.3267, 0.8184], ["O", "4a", 0, 0, 0.1063], ["O", "4b", 0.25, 0.0342, 0.586], ["O", "4b", 0.25, 0.3523, 0.6134], ["O", "8c", 0.0264, 0.3983, 0.2909], ["O", "8c", 0.1376, 0.1657, 0.3636], ["O", "8c", 0.1379, 0.3087, 0.924]], "relaxed_in": "r²SCAN", "starting_structure": "a measured one from the Crystallography Open Database"}, "ground_state": {"method": "r²SCAN", "program": "our DFT code", "energy_above_hull_meV_per_atom": 0, "magnetic_order": "none"}, "notes_on_the_results": {"notes": ["Charges from +3 to −3 were calculated, in a supercell of 102 atoms whose images lie 10.6 Å apart. There, at one mean-value k-point, away from Γ, VASP relaxed 42 defect structures with PBEsol, and then, with r²SCAN, the best at each charge that the defect held. A relaxation stops, often at its first step in the second functional, once it is predicted to gain under 4 meV more in the first or 8 meV in the second, and that gain is counted. One that runs out of steps may have up to 50 meV left. The size correction (after Kumagai and Oba) uses a static permittivity of 9 to 25 by axis. Of three sites it is on the one that is lowest at a charge of −3, by 0.30 and 0.50 eV in PBEsol. Its other charges were started only there, and on another site its levels may differ.", "The band edges are HSE06's, by our DFT code, 6.5 eV apart. Aligned by the mean electrostatic potential, HSE06's valence-band top lies 0.81 eV below r²SCAN's, and its conduction-band bottom 0.26 eV above r²SCAN's, whose gap is 5.42 eV with the supercell's settings. Unless it is said below, a deep level stays put while those edges move, so its depth changes by that edge's shift.", "The defect's levels aren't settled, since at a charge of 0 a run didn't finish or didn't settle.", "The study goes on without counting those runs of the defect, so none of the numbers below is settled. As the Fermi level rises through the gap, the defect's charge goes from +2 to +1, then 0, then −1, then −2, then −3. (+2/+1) lies 0.69 eV above the valence-band top and 5.80 eV below the conduction-band bottom. (+1/0) lies 2.20 eV above the valence-band top and 4.28 eV below the conduction-band bottom. (0/−1) lies 2.32 eV above the valence-band top and 4.16 eV below the conduction-band bottom. (−1/−2) lies 2.71 eV above the valence-band top and 3.78 eV below the conduction-band bottom. (−2/−3) lies 3.08 eV above the valence-band top and 3.40 eV below the conduction-band bottom.", "At a charge of −3, its 3 nearest O (at first 1.38 Å away) move about 0.35 Å outwards. At a charge of −2, with one unpaired electron and 64% of the atoms' spin on one O, its 3 nearest O (at first 1.38 Å away) move about 0.25 Å outwards. At a charge of −1, its 3 nearest O (at first 1.38 Å away) move by up to 0.4 Å outwards and 0.2 Å inwards, and two O have formed a bond of 1.51 Å. At a charge of 0, with one unpaired electron and 89% of the atoms' spin on two O, one O atom nearby moves 1.0 Å towards the site, and then has 1 O at 1.45 Å. At a charge of +1, one O atom nearby moves 1.1 Å, into the empty site, and then has 2 O at 1.46 Å.", "Formation energy, not settled: 1.45 eV with the Fermi level in mid-gap (0.18 eV at the valence-band top and −8.28 eV at the conduction-band bottom), under the conditions of growth that favour the defect most, with a chemical potential, counted from the element at 0 K, of −6.13 eV for B, in equilibrium with O₂ gas at 1000 K and 1 bar, solid KCaBO₃ from Alexandria and solid CaO from the Materials Project. Under the conditions that favour it least, it costs 6.00 eV more. Where the energy is below zero, the defect would form until it had moved the Fermi level.", "At a charge of −2 the defect can capture an electron from the conduction-band bottom, which frees 3.40 eV. Its luminescence isn't settled, since its levels aren't, so these numbers are only for information. The atoms then move, by 2.4 amu^½ Å in mass-weighted distance, and give 1.18 eV to phonons, so the emission peaks at 2.23 eV. Of that relaxation, 0.43 eV is the correction for the cell's size, mostly for the ions' polarisation beyond it. The motion and its forces are only those within the cell. By the forces that set off that motion, the phonons' mean energy is 56 meV, and so the Huang–Rhys factor is 21. That makes the band 0.61 eV wide at half its height in the cold, and 0.68 eV at 300 K. The two states' parabolas cross 1.1 eV up, which is the classical barrier to capture without light. Any error in HSE06's gap passes into these energies.", "At a charge of +1 and 0 at least one starting structure didn't settle, or rearranged the whole cell, and is left out. At a charge of −1 or above, the vacancy's holes can bond the anions around it in many ways. So further starting structures brought those anions together, or moved one towards the empty site. The most promising new structures, if any, were also relaxed in r²SCAN, and count where it finds them clearly lower. A still lower one isn't ruled out."], "on_the_method": {"known_error": "This sort of defect wasn't checked systematically, but donors' levels deeper than 0.1 eV were 0.4 eV from measured ones on average, and anion vacancies' 0.6 eV; formation energies were 0.5 eV off for Schottky and Frenkel pairs, nearly all in halides, and a like calculation of neutral oxygen vacancies was 0.8 eV off."}}, "run_times": {"this_property": ["Our DFT code, r²SCAN single point (34 atoms, 24 k-points): 20 s on 4 vCPUs (AMD EPYC).", "Our DFT code, HSE06 single point with band energies (34 atoms, 18 k-points, bands at 3 k-points): 2.5 min on 16 vCPUs (AMD EPYC).", "Our DFT code, r²SCAN single point with band energies (34 atoms, 75 k-points, bands at 4 k-points): 12 s on 16 vCPUs (AMD EPYC).", "Our DFT code, r²SCAN DFPT Γ-point phonons, permittivity and Born charges with their ground state (34 atoms, 24 k-points, further k-points of its own for the field's response): 1.7 min on 16 vCPUs (AMD EPYC).", "pydefect, finite-size charge corrections, 45 runs: 2 to 5 s each on 4 vCPUs (AMD EPYC), summing to 2.5 min.", "Its runs, timed or not, include those on the perfect crystal, and any on an element, but not those behind its hull of competing phases."]}}